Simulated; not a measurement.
{"formula": "Sr2AsI", "space_group": "R-3m", "property": "refractive index and optical absorption", "method": {"name": "r²SCAN+rVV10 by independent particles, moved to HSE06's gap, without excitons, local fields, phonons or spin–orbit coupling", "program": "dft", "known_error": "In our tests on 54 crystals with direct gaps over 1.2 eV, it missed the refractive index measured below the gap by 3% on average, while Abbe numbers were about a quarter too high, and absorption near the edge was often only half the measured."}, "notes": ["If p, d or f levels of I form a band edge, spin–orbit coupling mixes them, which can brighten a weak or forbidden transition, though not one that parity forbids, and can shrink the spread between polarisations.", "The onsets share the error of HSE06's gap. In our tests on 150 semiconductors to which it gave 1 to 4 eV, HSE06 missed the measured gap by 0.3 eV on average, and was up to about 1 eV too narrow in ionic ones.", "Coordinates of k are in the reciprocal axes of the conventional cell.", "The remaining notes are on the crystal's structure and ground state.", "The gap in r²SCAN+rVV10 is typically 20 to 30% too narrow, by our tests."], "values": {"refractive_index_at_long_wavelengths": 2.34, "electronic_permittivity": 5.48, "refractive_index_at_589_nm": 2.63, "refractive_index_at_589_nm_by_polarisation": {"across c": 2.66, "along c": 2.58}, "birefringence_at_long_wavelengths": 0.005, "birefringence_at_589_nm": 0.078, "abbe_number": null, "onset_of_direct_absorption_at_1_per_μm_eV": 2.28, "onset_above_band_gap_eV": 0.18, "onset_of_direct_absorption_at_10_per_μm_eV": 2.74, "direct_absorption_at_589_nm_per_μm": 0, "efficiency_of_an_ideal_solar_cell_0.5_μm_thick_by_direct_absorption_percent": 15.1}, "structure": {"cell": {"a": 4.588, "c": 23.304}, "sites": [["Sr", "6c", 0, 0, 0.2667], ["As", "3a", 0, 0, 0], ["I", "3b", 0, 0, 0.5]], "relaxed_in": "r²SCAN+rVV10", "starting_structure": "a calculated one, made by putting other elements into a structure from the Materials Project or the Crystallography Open Database and relaxing it with the learned potential PET-OMat"}, "ground_state": {"method": "r²SCAN+rVV10", "program": "dft", "energy_above_hull_meV_per_atom": 0, "magnetic_order": "none"}, "notes_on_the_results": {"notes": ["Every transition is moved up by 0.42 eV, which makes the least direct gap 2.27 eV, as in HSE06. The band gap in HSE06 is 2.10 eV, and without phonons nothing is absorbed between the two.", "The transition across r²SCAN+rVV10's least direct gap, at the zone-boundary point k = (0, 0.5, 1), is weak: its Kane energy 2|p|²/m is 0.71 eV, as a mean over polarisations (1.1 across c and 0.00 along c). The first transition at that point whose mean Kane energy is 1 eV or more lies 1.72 eV higher.", "Some polarisation reaches 1 per μm at 2.27 eV, and at 2.44 eV all of them do, a spread of 0.17 eV. By axis, it is first reached at 2.27 eV across c and 2.44 eV along c.", "Up to 9 eV, the mean ε₂, smoothed by 0.1 eV, has peaks of 7.0 at 4.1 eV, 5.5 at 6.2 eV, 6.2 at 7.1 eV and 5.3 at 8.5 eV.", "The mean index rises by 0.3050 from 656 to 486 nm, for an Abbe number of 5.4, which doesn't count, since the crystal absorbs at or near those wavelengths.", "Sunlight (AM1.5G) offers 12.4 mA/cm² above the band gap of 2.10 eV, of which a film 500 nm thick on a mirror, with no reflection at its front, absorbs 9.1 by direct transitions. With only the radiative loss of a perfect absorber with that gap, a film's efficiency would be 15.1%.", "Spin–orbit coupling, which is left out, narrows the band gap by 0.09 eV, but hardly changes the least direct one."]}, "run_times": {"this_property": ["HSE06 single point with band energies (4 atoms, 64 k-points, bands at 2 k-points): 10 s on 16 vCPUs (AMD EPYC).", "r²SCAN+rVV10 single point with independent-particle optics (4 atoms, 108 k-points, 61 bands, k·p interpolation between the k-points): 28 s on 4 vCPUs (AMD EPYC).", "r²SCAN+rVV10 single point with independent-particle optics (4 atoms, 108 k-points, 1 k-point for the optics, 19 empty bands): 13 s on 4 vCPUs (AMD EPYC).", "Together these used 5.4 vCPU-minutes."]}}